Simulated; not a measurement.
{"property": "hyperfine couplings of a paramagnetic defect, as ESR and ENDOR would see them", "host": "anatase TiO₂", "formula": "TiO2", "defect": "Ge on a site of Ti", "symbol": "Ge_Ti", "charge": 1, "spin_S": "1/2", "method": "Every coupling is calculated by DFT, and not measured, in the plane-wave PAW program VASP 6.6.1 (a patched build), with the tensors as in Szász, Hornos, Marsman and Gali (Phys. Rev. B 88, 075202). Each is under its method's name: the screened hybrid HSE06; DD-PBE0, an unscreened hybrid with a share of 1/ε∞ = 0.166 of exact exchange (with ε∞ from r²SCAN in our DFT code); the meta-GGA r²SCAN; or the GGA PBEsol. With less exact exchange a trapped carrier tends to spread further. The cell has 162 sites, on r²SCAN's lattice from our DFT code, with the Γ point alone, a cutoff of 400 eV and the PAW files Ge_d_GW, O and Ti_sv. The starting structure and the spin came from an earlier search over sites, shapes and spins, in r²SCAN and HSE06 in our DFT code. HSE06 relaxed it at that spin, aiming at forces under 0.05 eV/Å. Each method was then made self-consistent at that one structure and spin, from HSE06's orbitals. The contact term includes VASP's perturbative term for the core's polarisation at O and Ti, which VASP finds with a GGA's potential in every method. It leaves out the frozen core's polarisation at Ge. The calculation is scalar-relativistic, with no spin–orbit coupling, and so has no g shift and no orbital term. It has no vibrations either. Nuclear spins, moments and abundances are from EasySpin's table, after Stone (IAEA INDC(NDS)-0658 and 0650).", "lab_check": "For nuclei other than transition-metal guests' own, the method passed its check against 73 measured couplings of 45 centres: HSE06's median error in a coupling's size was 7%, with 65 within 30%. DD-PBE0's was 7%, r²SCAN's 10% and PBEsol's 19%. HSE06's median error in 16 measured quadrupole couplings' sizes was 8%, and 58 of 71 centres had the point group of their source's model. Signs weren't checked, and many of the measured values were read from abstracts or from others' tables. Another 8 measured centres have no finished calculation.", "known_error": "In tests in HSE06 on a few centres, the largest coupling of the atom with the most spin changed by up to 7% in a cell twice as large (5 centres, in SiC, AlN, Si₃N₄ and HfO₂), by up to 3% with a higher cutoff and finer grids (9 centres), and by under 1% when relaxed further (10). In the first two of those tests, weaker couplings changed by up to 11% and 6%. All of those were at the Γ point. For five more centres in smaller cells of InGaZnO₄, In₂O₃ and ZnO, three of them at a mean-value point, the higher cutoff and finer grids changed none by over 4%. In narrower gaps the spin reaches further, and the errors are larger: for Se⁺ in Si, in PBEsol, 512 sites on a mesh changed the nearest Si's coupling by about 20%, and a weaker one by over a factor of two. Each PAW file was tested on a few small radicals or free ions, against all-electron X2C in PySCF in the same functional, with the coupling's operator by our own code. Each isotope below has VASP's error in a for the worst test with s-like spin, and for the worst with pure p or d spin, whose a comes from polarisation alone, where there was such a test. Those errors are percentages of the all-electron HSE06 value, and a positive one lies on the side away from zero. With p or d spin, much of r²SCAN's and PBEsol's difference from HSE06 in a is this error in the core's treatment, so b and the atoms' spins compare the functionals more fairly. The field gradients weren't tested in that way. Quadrupole couplings of B, Zn, Ga, Ge and In may be somewhat off. Searching 47 defects again, with three times the random moves, found a state that was over 0.1 eV lower at 5 of their 154 stable charges (3%), all in oxides.", "definitions": "Couplings are for H = S·A·I, with the state's whole spin S, and include the sign of the isotope's magnetic moment. The isotropic part a is the contact term. The axial part b is half of the dipolar principal value of largest size, so an axial tensor has a + 2b along its axis and a − b across it. At g = 2, 28.0 MHz splits a line by 1 mT. Vzz is the electric field gradient's principal value of largest size, and η is |Vxx − Vyy|/|Vzz|. In the methods other than HSE06, b and Vzz are from the principal values whose axes lie nearest to HSE06's. An atom's spin is the net spin, in electrons, of all the space that is nearer to it than to any other atom, so a vacancy's is shared among its neighbours. The parts by angular momentum are those within its PAW sphere, which misses much of a diffuse orbital and can take in some of a neighbour's. Places are in Å from the defect's middle. They and the axes are in the Cartesian frame of the primitive cell below. A small v is a vacancy.", "structure_in_HSE06": {"in_words": "One Ge lies on a 6-fold site of Ti, with 6 O at 1.83 to 1.97 Å.", "atoms_as_element_x_y_z_spin": ["Ge 0.00 0.00 0.00 -0.01", "O 1.78 0.00 0.42 0.00", "O -0.03 0.00 -1.88 0.00", "O -0.16 -1.84 -0.34 0.04", "O -0.16 0.00 1.88 0.01", "O -0.16 1.85 -0.34 0.04", "O -1.96 0.00 0.21 0.87"]}, "spin_on_all_atoms_by_element": {"HSE06": {"Ge": -0.01, "O": 1.05, "Ti": -0.04}, "DD-PBE0": {"Ge": -0.01, "O": 1.05, "Ti": -0.04}, "r²SCAN": {"Ge": -0.01, "O": 1.06, "Ti": -0.05}, "PBEsol": {"Ge": -0.01, "O": 1.06, "Ti": -0.05}}, "isotopes": {"⁷³Ge": {"I": "9/2", "γ/2π_MHz/T": -1.49, "Q_barn": -0.19, "natural_abundance_percent": 7.73, "tests_on_radicals": {"with s-like spin": {"all_electron_a_in_HSE06_MHz": -209, "VASP's_error_percent": {"HSE06": -3, "r²SCAN": -4, "PBEsol": 0}}, "with pure p spin": {"all_electron_a_in_HSE06_MHz": -60.2, "VASP's_error_percent": {"HSE06": -12, "r²SCAN": -18, "PBEsol": 1}}, "VASP's_error_in_b_in_HSE06_percent": -1}}, "¹⁷O": {"I": "5/2", "γ/2π_MHz/T": -5.774, "Q_barn": -0.0256, "natural_abundance_percent": 0.038, "tests_on_radicals": {"with s-like spin": {"all_electron_a_in_HSE06_MHz": -275, "VASP's_error_percent": {"HSE06": 3, "r²SCAN": 15, "PBEsol": 6}}, "with pure p spin": {"all_electron_a_in_HSE06_MHz": -58.8, "VASP's_error_percent": {"HSE06": 5, "r²SCAN": 69, "PBEsol": 19}}, "VASP's_error_in_b_in_HSE06_percent": 2}}, "⁴⁷Ti": {"I": "5/2", "γ/2π_MHz/T": -2.404, "Q_barn": 0.302, "natural_abundance_percent": 7.44, "tests_on_radicals": {"with pure d spin": {"all_electron_a_in_HSE06_MHz": 54.8, "VASP's_error_percent": {"HSE06": 21, "r²SCAN": -7}}, "with s-like spin": {"all_electron_a_in_HSE06_MHz": -40.1, "VASP's_error_percent": {"HSE06": -18, "r²SCAN": 28, "PBEsol": -20}}, "VASP's_error_in_b_in_HSE06_percent": 6}}}, "about_the_shells": "No symmetry was imposed on the runs. The approximate point group has those of the crystal's operations that keep the nearby atoms within 0.07 Å (0.2 Å in a flexible network, if its bonds match), and the main spins and their couplings within 15%, in HSE06 or on a mesh if one was run. Spins and tensors are averaged over it, since the supercell and its k-point often have less symmetry than the defect. Where they split like nuclei by more than that, the group found is too low. A shell is the nuclei of one element that lie about as far from the defect's middle and whose principal values match within about 5% of the largest, by symmetry or by chance. Its values are their mean, and its place, neighbours and axis are those of one of them. Only the defect's own atoms, those with the most spin and the most strongly coupled are given, and none that lies nearly as close to the defect's image in the next cell. The values are for one frozen structure, whose spin can be gathered on fewer atoms than ESR finds. A real centre that hops or tunnels between like distortions shows their average, and one on another of the host's sites may differ.", "approximate_point_group": "Cs", "shells": [{"nucleus": "⁷³Ge", "count": 1, "role": "the defect's own", "place_Å": "0.00 0.00 0.00", "from_the_nearest_atom_with_the_most_spin_Å": 1.97, "neighbours": "6 O at 1.83 to 1.97 Å", "spin_on_each_atom": {"HSE06": -0.008, "DD-PBE0": -0.008, "r²SCAN": -0.009, "PBEsol": -0.007}, "spin_in_its_sphere_in_HSE06": {"s": -0.003, "p": -0.007, "d": -0.002}, "isotropic_a_MHz": {"HSE06": 6.92, "DD-PBE0": 6.88, "r²SCAN": 6.87, "PBEsol": 7.96}, "axial_b_MHz": {"HSE06": 0.24, "DD-PBE0": 0.22, "r²SCAN": 0.27, "PBEsol": 0.2}, "principal_values_in_HSE06_MHz": [7.4, 6.92, 6.46], "quadrupole_coupling_eQVzz/h_MHz": {"HSE06": 14.5, "DD-PBE0": 13.8, "r²SCAN": 12.8, "PBEsol": 11.7}, "η_in_HSE06": 0.88}, {"nucleus": "¹⁷O", "count": 1, "role": "the one with the most spin in HSE06", "place_Å": "-1.96 0.00 0.21", "neighbours": "1 Ge at 1.97 Å and 2 Ti at 2.09 to 2.30 Å", "spin_on_each_atom": {"HSE06": 0.874, "DD-PBE0": 0.826, "r²SCAN": 0.793, "PBEsol": 0.64}, "spin_in_its_sphere_in_HSE06": {"s": 0.013, "p": 0.7}, "isotropic_a_MHz": {"HSE06": -52.4, "DD-PBE0": -43.8, "r²SCAN": -97.5, "PBEsol": -25.7}, "core's_part_of_a_in_HSE06_MHz": 111, "axial_b_MHz": {"HSE06": -129, "DD-PBE0": -123, "r²SCAN": -119, "PBEsol": -93.6}, "principal_values_in_HSE06_MHz": [-311, 77.8, 75.5], "axis_of_b_in_HSE06": "0.00 1.00 0.00", "quadrupole_coupling_eQVzz/h_MHz": {"HSE06": -13.5, "DD-PBE0": -12.6, "r²SCAN": -11.9, "PBEsol": -8.48}, "η_in_HSE06": 0.45}, {"nucleus": "¹⁷O", "count": 2, "place_Å": "-3.84 1.88 -0.39", "from_the_nearest_atom_with_the_most_spin_Å": 2.72, "neighbours": "3 Ti at 1.92 to 2.00 Å", "spin_on_each_atom": {"HSE06": 0.037, "DD-PBE0": 0.044, "r²SCAN": 0.049, "PBEsol": 0.062}, "spin_in_its_sphere_in_HSE06": {"s": 0.001, "p": 0.034}, "isotropic_a_MHz": {"HSE06": -8.41, "DD-PBE0": -7.81, "r²SCAN": -10.6, "PBEsol": -6.25}, "core's_part_of_a_in_HSE06_MHz": 5.48, "axial_b_MHz": {"HSE06": -6.59, "DD-PBE0": -7.6, "r²SCAN": -8.31, "PBEsol": -9.66}, "principal_values_in_HSE06_MHz": [-21.6, -1.89, -1.74], "axis_of_b_in_HSE06": "0.89 -0.40 0.22", "quadrupole_coupling_eQVzz/h_MHz": {"HSE06": -1.17, "DD-PBE0": -1.1, "r²SCAN": -1.0, "PBEsol": -1.01}, "η_in_HSE06": 0.83}, {"nucleus": "¹⁷O", "count": 2, "place_Å": "-0.16 -1.84 -0.34", "from_the_nearest_atom_with_the_most_spin_Å": 2.64, "neighbours": "1 Ge at 1.88 Å and 2 Ti at 1.93 to 2.04 Å", "spin_on_each_atom": {"HSE06": 0.036, "DD-PBE0": 0.047, "r²SCAN": 0.054, "PBEsol": 0.077}, "spin_in_its_sphere_in_HSE06": {"s": 0.001, "p": 0.033}, "isotropic_a_MHz": {"HSE06": -7.37, "DD-PBE0": -6.86, "r²SCAN": -10.0, "PBEsol": -5.48}, "core's_part_of_a_in_HSE06_MHz": 5.42, "axial_b_MHz": {"HSE06": -6.76, "DD-PBE0": -8.25, "r²SCAN": -9.37, "PBEsol": -12.2}, "principal_values_in_HSE06_MHz": [-20.9, -0.69, -0.54], "axis_of_b_in_HSE06": "0.89 -0.42 -0.20", "quadrupole_coupling_eQVzz/h_MHz": {"HSE06": -3.94, "DD-PBE0": -3.77, "r²SCAN": -3.53, "PBEsol": -3.17}, "η_in_HSE06": 0.17}, {"nucleus": "⁴⁷Ti", "count": 1, "place_Å": "-4.04 0.00 -0.02", "from_the_nearest_atom_with_the_most_spin_Å": 2.09, "neighbours": "6 O at 1.83 to 2.09 Å", "spin_on_each_atom": {"HSE06": -0.022, "DD-PBE0": -0.022, "r²SCAN": -0.023, "PBEsol": -0.019}, "spin_in_its_sphere_in_HSE06": {"s": -0.001, "p": -0.003, "d": -0.021}, "isotropic_a_MHz": {"HSE06": 2.81, "DD-PBE0": 2.58, "r²SCAN": 4.17, "PBEsol": 2.18}, "core's_part_of_a_in_HSE06_MHz": -1.1, "axial_b_MHz": {"HSE06": -0.19, "DD-PBE0": -0.18, "r²SCAN": -0.21, "PBEsol": -0.12}, "principal_values_in_HSE06_MHz": [3.02, 2.98, 2.44], "axis_of_b_in_HSE06": "0.15 0.00 0.99", "quadrupole_coupling_eQVzz/h_MHz": {"HSE06": 22.7, "DD-PBE0": 22.0, "r²SCAN": 21.6, "PBEsol": 19.7}, "η_in_HSE06": 0.07}, {"nucleus": "⁴⁷Ti", "count": 1, "place_Å": "-2.00 0.01 2.51", "from_the_nearest_atom_with_the_most_spin_Å": 2.3, "neighbours": "6 O at 1.87 to 2.30 Å", "spin_on_each_atom": {"HSE06": -0.009, "DD-PBE0": -0.009, "r²SCAN": -0.011, "PBEsol": -0.009}, "spin_in_its_sphere_in_HSE06": {"s": -0.001, "p": -0.002, "d": -0.008}, "isotropic_a_MHz": {"HSE06": 1.55, "DD-PBE0": 1.43, "r²SCAN": 2.14, "PBEsol": 1.34}, "core's_part_of_a_in_HSE06_MHz": -0.45, "axial_b_MHz": {"HSE06": 0.03, "DD-PBE0": 0.02, "r²SCAN": 0.08, "PBEsol": 0.06}, "principal_values_in_HSE06_MHz": [1.61, 1.54, 1.5], "quadrupole_coupling_eQVzz/h_MHz": {"HSE06": 27.6, "DD-PBE0": 26.1, "r²SCAN": 26.0, "PBEsol": 20.7}, "η_in_HSE06": 0.31}], "agreement_between_methods": {"about": "Each is against HSE06. The overlap is 1 − Σ|s − s′|/Σ(|s| + |s′|) over all atoms, and is 1 where their spins are the same. The counts and the mean are over the shells above that have a principal value of 5 MHz or more in HSE06, and the mean is of the changes' sizes, in the principal value whose axis lies nearest to that of HSE06's largest.", "DD-PBE0": {"overlap_of_the_atoms'_spins": 0.95, "shells_with_the_same_sign_of_a": "4 of 4", "same_strongest_shell": true, "mean_change_in_the_largest_principal_value_percent": 7}, "r²SCAN": {"overlap_of_the_atoms'_spins": 0.92, "shells_with_the_same_sign_of_a": "4 of 4", "same_strongest_shell": true, "mean_change_in_the_largest_principal_value_percent": 18}, "PBEsol": {"overlap_of_the_atoms'_spins": 0.78, "shells_with_the_same_sign_of_a": "4 of 4", "same_strongest_shell": true, "mean_change_in_the_largest_principal_value_percent": 27}}, "host_crystal": {"space_group": "I4_1/amd", "primitive_cell_Å": ["-3.7775 0.0000 0.0000", "0.0000 -3.7775 0.0000", "1.8888 1.8888 4.7904"], "supercell_matrix": [[2, -1, 2], [1, -2, -2], [4, 1, 1]], "nearest_image_Å": 12.8}, "run_times": ["a rough start in PBEsol or PBEsol+U, an HSE06 relaxation, and the couplings in HSE06 and then in the three other methods, in VASP (162 atoms): 9,469 s on 16 vCPUs (AMD EPYC)."]}